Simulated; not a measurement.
{"material": "amorphous SiO₂/largely crystalline HfO₂ with an oxide layer of 75% Y and 25% B", "family": "dipole layers between amorphous silica and largely crystalline hafnia", "design": {"dopant": "Y", "codopant": "B", "share": 25}, "added_cations_1e14_per_cm2": {"B": 1.81, "Y": 5.44}, "method": "Learned potentials made this structure. NEP89 quenched the two films, and PET-MAD relaxed them, and then, with every mass set to 25 u, melted the middle of the stack at 5000 K, held it at 3200 K for 4.5 ps, cooled it to 1400 K in 9 ps and then to 100 K, and relaxed it. r²SCAN at 500 eV (PAW, Γ point, dipole correction) then relaxed it for up to 12 steps, towards 0.12 eV/Å. Atoms tagged 0 stayed where the potentials put them, and those tagged 2 moved as one body. The undoped stacks' and crystalline oxides' values were calculated beforehand in the DFT code, with the same PAW files. A threshold shift is the vacuum step of a blank, which is the same stack with a layer of HfO₂, less this stack's.", "check_against_measurements": "This method missed its check: for six elements, differences between mean shifts were 0.32 V off, where 0.25 was allowed and predicting no change gives 0.44. That supports a large change's direction, and not its size. The other quantities are unchecked. No measured shift was compared for B. Measured with Y alone, in other stacks: −0.14 V for 0.1 nm of its oxide, and −0.22 V for 0.7 nm (Zheng et al., IEEE Transactions on Electron Devices, 2022).", "limits": "There is no silicon channel, gate metal or fixed charge, and the layer was put at the interface by hand. The potentials have no explicit long-range electrostatics. PET-MAD's energies favour large dipoles more than r²SCAN's do, so it probably exaggerates differences between layers. The slab's free faces can set its gap. The melt's height is fixed by an assumed volume for each oxide, which the added thickness mostly repeats.", "note": "This is one small glass. Its step scatters from glass to glass by 0.6 to 1.2 V, depending on the layer, so only the mean of many is a prediction. A state's shares are as the DFT code divides it among the atoms, and another division would give other shares.", "zero_of_the_shifts": "The blank only adds HfO₂ to HfO₂, which should shift nothing, yet its vacuum step lies 0.26 ± 0.05 V from that of the stack with no layer, for an unknown cause. So the zero of these shifts is unsure by about that much, and those from the blank were mostly more negative than the measured ones.", "threshold_shift_of_all_cells_V": {"mean": -0.289, "standard_error": 0.069, "cells": 127, "mean_from_the_stack_with_no_layer": -0.021}, "r2SCAN": {"vacuum_step_hafnia_less_silica_eV": -0.459, "slab_gap_eV": 4.536, "highest_filled_state_shares": {"Si": 0.0, "O": 0.93, "Hf": 0.05, "Y": 0.01, "B": 0.0}, "lowest_empty_state_shares": {"Si": 0.0, "O": 0.4, "Hf": 0.6, "Y": 0.0, "B": 0.0}, "threshold_shift_V": -1.454, "largest_force_left_eV_per_angstrom": 0.323, "dopants": {"B": {"effective_coordination_number": 2.92, "oxygen_bond_angstrom": 1.365, "share_of_its_oxygens_on_Si": 0.17, "share_of_its_oxygens_on_Hf": 0.5}, "Y": {"effective_coordination_number": 5.69, "oxygen_bond_angstrom": 2.301, "share_of_its_oxygens_on_Si": 0.56, "share_of_its_oxygens_on_Hf": 0.48}}, "Si_O_Si_bridges": 41, "oxygens_on_one_Si": 14, "O_O_bonds": 0}, "structure_from_the_learned_potentials": {"cell_angstrom": [10.5, 10.5, 29.0], "elements": "Si Si O O O O Si Si O Si Si Si O O Si O O O O O Si Si Si O Si Si O O Si Si O Si O O O O O Si Si O O O O O O O O O O O Si O Si O O O Si O O O Si O O O O O O O O Si Si O O O O O O O O Hf Hf O Hf Hf O O Hf O O Hf Hf O O O Hf O O O O O O O Hf O O Hf Hf Hf Hf O O Hf Hf O O O Hf Hf O O O O O O Hf O O Hf Hf O O O O Hf O O Hf O O O Hf O Hf O O Y O Y O O O O Y O Y O O O Y O B B Y O", "tags": "01010001011101111101010101100000111011110001101110110101101000011001101012222211222222211221121212121111111222211221222111212212121221111122111111111111111111111111", "positions_angstrom": [[0.085, 1.847, 6.252], [1.136, 8.276, 9.301], [5.733, 1.923, 8.915], [1.722, 2.027, 10.525], [9.48, 2.924, 5.621], [9.494, 8.159, 6.192], [8.336, 3.964, 6.248], [2.055, 9.09, 12.002], [6.788, 7.422, 5.962], [2.338, 3.484, 10.637], [6.82, 2.143, 10.105], [3.759, 7.851, 16.426], [6.843, 3.628, 5.673], [3.648, 8.991, 11.819], [4.545, 7.732, 11.335], [3.812, 6.346, 11.762], [5.936, 7.888, 12.132], [9.852, 3.116, 10.213], [8.656, 5.58, 6.144], [8.309, 9.412, 16.023], [0.212, 9.227, 6.543], [10.215, 4.593, 10.9], [4.4, 2.756, 8.52], [10.058, 4.545, 12.483], [8.275, 7.118, 6.624], [8.878, 6.973, 9.675], [1.392, 9.381, 10.495], [4.267, 8.167, 5.181], [3.259, 9.254, 5.931], [3.869, 7.798, 8.299], [1.657, 8.867, 5.82], [5.261, 3.991, 5.934], [7.357, 3.163, 13.163], [8.172, 7.778, 10.88], [8.21, 8.168, 13.525], [4.216, 2.88, 5.309], [4.201, 6.31, 16.447], [7.292, 1.473, 12.894], [7.464, 7.393, 12.303], [3.628, 3.55, 9.658], [1.594, 2.156, 5.703], [10.28, 0.24, 6.056], [2.362, 7.375, 8.727], [4.713, 7.847, 9.702], [1.669, 0.024, 12.71], [8.092, 7.309, 8.244], [8.224, 1.647, 9.366], [6.508, 0.723, 14.038], [6.702, 3.686, 10.728], [3.715, 9.208, 7.502], [6.648, 4.335, 12.262], [10.443, 7.322, 9.703], [5.203, 6.975, 5.86], [7.425, 5.757, 12.414], [8.313, 3.641, 7.829], [8.903, 1.266, 12.842], [9.085, 8.519, 14.91], [0.012, 2.103, 7.854], [9.047, 5.412, 10.072], [4.516, 6.73, 7.3], [3.172, 1.799, 5.98], [5.078, 5.465, 5.234], [3.427, 1.845, 7.591], [2.94, 3.785, 12.096], [1.258, 4.713, 10.36], [3.462, 0.288, 5.424], [4.916, 3.97, 7.547], [2.636, 8.306, 15.384], [6.633, 1.211, 11.415], [9.313, 2.744, 8.722], [3.674, 5.052, 12.764], [0.502, 9.185, 8.162], [8.288, 0.669, 18.075], [4.33, 4.191, 22.006], [1.854, 2.435, 23.764], [4.662, 5.94, 23.818], [9.912, 2.433, 23.819], [1.854, 5.938, 23.765], [3.028, 7.934, 17.993], [9.975, 6.128, 17.3], [3.22, 9.437, 22.291], [7.102, 9.439, 23.763], [5.808, 7.686, 23.393], [0.556, 4.183, 23.394], [4.33, 0.688, 22.007], [1.802, 7.688, 21.805], [0.555, 7.684, 23.392], [3.022, 9.418, 20.16], [8.323, 2.41, 20.176], [0.558, 0.684, 23.394], [8.47, 9.436, 22.291], [0.422, 6.205, 19.438], [5.326, 4.402, 18.727], [9.582, 0.685, 22.006], [4.266, 2.435, 18.467], [7.053, 7.684, 21.805], [0.336, 0.452, 17.817], [1.854, 9.436, 23.764], [0.299, 2.647, 16.146], [7.104, 5.939, 23.765], [0.499, 2.356, 19.536], [0.434, 9.461, 19.877], [7.077, 3.977, 19.701], [8.664, 4.708, 15.979], [5.577, 0.732, 18.06], [1.575, 7.816, 19.559], [1.279, 4.319, 19.635], [3.219, 5.94, 22.291], [5.805, 0.686, 23.393], [4.662, 9.436, 23.818], [7.1, 2.436, 23.763], [4.435, 9.511, 18.626], [9.465, 9.399, 18.352], [9.913, 5.934, 23.816], [1.802, 4.187, 21.808], [9.56, 7.056, 15.448], [8.469, 2.434, 22.292], [8.47, 5.935, 22.291], [4.66, 2.44, 23.819], [8.336, 9.443, 20.112], [4.865, 9.027, 16.629], [10.197, 4.275, 18.287], [9.58, 4.182, 22.007], [5.364, 7.305, 18.912], [3.22, 2.439, 22.291], [7.052, 0.686, 21.807], [2.981, 2.338, 20.134], [5.805, 4.188, 23.394], [9.779, 2.313, 17.848], [7.05, 4.188, 21.808], [0.441, 8.127, 17.66], [1.802, 0.689, 21.806], [9.581, 7.686, 22.004], [7.121, 7.705, 19.709], [0.042, 9.236, 14.701], [2.906, 6.025, 20.098], [6.991, 0.76, 19.69], [5.784, 2.359, 19.941], [4.331, 7.688, 22.004], [9.912, 9.434, 23.818], [1.639, 0.688, 19.659], [7.844, 5.844, 20.154], [4.071, 5.838, 18.417], [5.897, 9.529, 19.943], [2.82, 5.295, 14.12], [9.551, 3.164, 14.196], [1.074, 5.575, 16.28], [2.36, 3.712, 15.855], [8.025, 2.413, 15.823], [1.374, 7.795, 12.561], [8.432, 7.611, 18.186], [0.831, 2.114, 13.256], [0.099, 1.07, 11.371], [3.009, 0.546, 18.142], [6.785, 0.477, 16.114], [2.344, 1.109, 14.794], [4.147, 2.796, 16.567], [5.209, 4.545, 12.946], [1.161, 6.913, 14.482], [7.774, 3.507, 17.839], [8.024, 3.639, 16.484], [1.678, 1.127, 13.637], [1.487, 10.129, 16.099], [2.654, 4.189, 18.182]]}, "structure_after_r2SCAN": {"cell_angstrom": [10.5, 10.5, 29.0], "elements": "Si Si O O O O Si Si O Si Si Si O O Si O O O O O Si Si Si O Si Si O O Si Si O Si O O O O O Si Si O O O O O O O O O O O Si O Si O O O Si O O O Si O O O O O O O O Si Si O O O O O O O O Hf Hf O Hf Hf O O Hf O O Hf Hf O O O Hf O O O O O O O Hf O O Hf Hf Hf Hf O O Hf Hf O O O Hf Hf O O O O O O Hf O O Hf Hf O O O O Hf O O Hf O O O Hf O Hf O O Y O Y O O O O Y O Y O O O Y O B B Y O", "tags": "01010001011101111101010101100000111011110001101110110101101000011001101012222211222222211221121212121111111222211221222111212212121221111122111111111111111111111111", "positions_angstrom": [[0.085, 1.847, 6.252], [1.115, 8.236, 9.268], [5.733, 1.923, 8.915], [1.746, 1.872, 10.345], [9.48, 2.924, 5.621], [9.494, 8.159, 6.192], [8.336, 3.964, 6.248], [1.919, 8.813, 11.992], [6.788, 7.422, 5.962], [2.361, 3.314, 10.578], [6.857, 2.039, 10.072], [3.266, 6.951, 16.194], [6.843, 3.628, 5.673], [3.515, 8.641, 11.933], [4.461, 7.48, 11.312], [3.804, 6.02, 11.598], [5.842, 7.589, 12.117], [9.848, 3.047, 10.245], [8.656, 5.58, 6.144], [8.087, 8.712, 16.012], [0.212, 9.227, 6.543], [10.248, 4.512, 10.929], [4.4, 2.756, 8.52], [10.157, 4.518, 12.529], [8.275, 7.118, 6.624], [8.868, 6.89, 9.65], [1.402, 9.294, 10.475], [4.267, 8.167, 5.181], [3.259, 9.254, 5.931], [3.869, 7.798, 8.299], [1.657, 8.867, 5.82], [5.261, 3.991, 5.934], [7.425, 2.925, 13.161], [8.079, 7.613, 10.842], [8.087, 7.94, 13.446], [4.216, 2.88, 5.309], [3.647, 5.373, 16.229], [7.402, 1.252, 12.818], [7.384, 7.156, 12.243], [3.576, 3.596, 9.561], [1.594, 2.156, 5.703], [10.28, 0.24, 6.056], [2.362, 7.375, 8.727], [4.677, 7.802, 9.715], [1.539, -0.258, 12.711], [8.092, 7.309, 8.244], [8.245, 1.598, 9.287], [6.615, 0.394, 13.883], [6.758, 3.552, 10.734], [3.715, 9.208, 7.502], [6.719, 4.118, 12.289], [10.415, 7.291, 9.649], [5.203, 6.975, 5.86], [7.487, 5.537, 12.384], [8.313, 3.641, 7.829], [9.013, 1.086, 12.728], [8.977, 8.053, 14.821], [0.012, 2.103, 7.854], [9.117, 5.336, 10.056], [4.516, 6.73, 7.3], [3.172, 1.799, 5.98], [5.078, 5.465, 5.234], [3.427, 1.845, 7.591], [3.146, 3.387, 11.971], [1.307, 4.582, 10.447], [3.462, 0.288, 5.424], [4.916, 3.97, 7.547], [2.132, 7.535, 15.23], [6.714, 1.05, 11.338], [9.313, 2.744, 8.722], [3.739, 4.738, 12.629], [0.502, 9.185, 8.162], [8.101, -0.068, 17.86], [4.04, 3.31, 21.741], [1.563, 1.555, 23.499], [4.372, 5.06, 23.553], [9.622, 1.553, 23.553], [1.563, 5.058, 23.5], [2.712, 7.03, 17.815], [9.731, 5.333, 17.003], [2.929, 8.557, 22.026], [6.812, 8.559, 23.497], [5.517, 6.806, 23.127], [0.266, 3.302, 23.128], [4.04, -0.192, 21.742], [1.512, 6.808, 21.54], [0.265, 6.804, 23.127], [2.762, 8.57, 19.873], [8.015, 1.56, 19.94], [0.268, -0.197, 23.129], [8.18, 8.556, 22.026], [0.155, 5.282, 19.161], [4.968, 3.556, 18.709], [9.292, -0.195, 21.741], [4.052, 1.561, 18.233], [6.762, 6.804, 21.54], [0.138, -0.443, 17.567], [1.563, 8.555, 23.499], [0.358, 1.669, 15.936], [6.814, 5.059, 23.5], [0.22, 1.481, 19.268], [0.166, 8.615, 19.635], [6.773, 3.124, 19.485], [8.326, 4.145, 15.85], [5.368, -0.168, 17.753], [1.262, 6.939, 19.34], [1.018, 3.413, 19.348], [2.928, 5.06, 22.026], [5.515, -0.194, 23.128], [4.371, 8.556, 23.553], [6.81, 1.555, 23.498], [4.186, 8.609, 18.326], [9.221, 8.532, 18.053], [9.623, 5.054, 23.551], [1.512, 3.307, 21.543], [9.444, 6.538, 15.185], [8.179, 1.553, 22.027], [8.179, 5.054, 22.026], [4.369, 1.56, 23.554], [8.075, 8.564, 19.802], [4.433, 8.072, 16.345], [9.954, 3.405, 17.91], [9.29, 3.302, 21.742], [5.129, 6.444, 18.575], [2.929, 1.559, 22.026], [6.762, -0.194, 21.542], [2.686, 1.51, 19.855], [5.514, 3.308, 23.129], [9.623, 1.433, 17.505], [6.76, 3.308, 21.543], [0.174, 7.185, 17.494], [1.512, -0.191, 21.541], [9.29, 6.805, 21.739], [6.87, 6.819, 19.419], [-0.218, 8.979, 14.664], [2.614, 5.14, 19.865], [6.753, -0.121, 19.431], [5.504, 1.43, 19.684], [4.041, 6.808, 21.739], [9.622, 8.554, 23.552], [1.389, -0.186, 19.393], [7.584, 4.974, 19.903], [3.779, 4.983, 18.227], [5.642, 8.638, 19.646], [2.767, 4.927, 13.879], [9.706, 2.886, 14.314], [0.512, 4.477, 15.557], [2.434, 3.064, 15.534], [8.196, 1.788, 15.717], [1.106, 7.536, 12.381], [8.192, 6.704, 17.901], [1.02, 1.97, 13.18], [0.158, 0.919, 11.276], [2.785, -0.265, 17.848], [6.736, -0.035, 15.942], [2.532, 0.791, 14.618], [4.196, 2.144, 16.389], [5.279, 4.357, 12.961], [0.851, 6.112, 13.983], [7.343, 2.785, 17.592], [7.831, 3.001, 16.353], [1.77, 0.894, 13.532], [1.424, 9.726, 15.796], [2.352, 3.37, 17.855]]}, "run_times": ["melt and quench of 2 cells with the learned potential PET-MAD, 64 runs (164 atoms): 1,966 to 5,581 s each on 4 vCPUs (AMD EPYC, Intel Xeon).", "r²SCAN relaxation, 127 runs (164 atoms): 121 to 955 s each on 16 vCPUs (AMD EPYC, Intel Xeon).", "HSE06 single point, 4 runs (164 atoms): 541 to 671 s each on 16 vCPUs (AMD EPYC)."]}